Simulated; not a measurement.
{"formula": "Pt2GaCrO8", "space_group": "Cmmm", "property": "Bader charges", "method": {"name": "r²SCAN, with Bader's analysis of the density", "program": "our DFT code", "known_error": "In our tests on over 100 crystals, our DFT code's and VASP's mean charges of an element differed by 0.01 e in the median, and by about 0.3 e at most, in perchlorates, where our DFT code's match a calculation with all the electrons."}, "notes": ["Sites are numbered by element in the order of the structure's list, and are given only where an element's atoms differ by 0.05 e or more.", "A Bader charge is not an oxidation state: in a salt it's usually smaller, and in an alloy it also counts how the atoms share the space.", "Our own script averages the atoms' charges, and gives any maximum of the density on a bond between two like atoms of a non-metal or metalloid to those atoms.", "Electrons between the atoms, as in an electride, count as an atom's unless the density has a maximum there.", "The values leave out spin–orbit coupling.", "The remaining notes are on the crystal's structure and ground state.", "Without a U, r²SCAN can turn an insulating oxide or halide with moments into a metal.", "r²SCAN can give a metal moments that are too large, or that the real one lacks, and can choose the wrong order."], "structure": {"cell": {"a": 6.321, "b": 6.376, "c": 6.112}, "sites": [["Pt", "4k", 0, 0, 0.2512], ["Ga", "2b", 0.5, 0, 0], ["Cr", "2c", 0.5, 0, 0.5], ["O", "4i", 0, 0.1949, 0], ["O", "4j", 0, 0.2005, 0.5], ["O", "8o", 0.311, 0, 0.2567]], "relaxed_in": "r²SCAN", "starting_structure": "a calculated one, made by putting other elements into a structure from the Materials Project or the Crystallography Open Database and relaxing it with the learned potential PET-OMat"}, "values": {"mean_charges_e": {"Pt": 1.82, "Ga": 2.05, "Cr": 2.09, "O": -0.97}, "charges_of_unlike_sites_e": {"O1": -0.95, "O2": -0.91, "O3": -1.02}, "mean_basin_volumes_Å3": {"Pt": 11.8, "Ga": 7.0, "Cr": 6.9, "O": 10.7}}, "ground_state": {"method": "r²SCAN", "program": "our DFT code", "energy_above_hull_meV_per_atom": 25, "magnetic_order": "ferromagnetic"}, "run_times": {"this_property": ["Our DFT code, r²SCAN single point with Bader charges (12 atoms, 784 k-points, spin-polarised): 21 s on 16 vCPUs (AMD EPYC)."]}}